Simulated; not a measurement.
{"formula": "Mg2TaN3", "space_group": "C2/c", "property": "surface energy and band edges", "of": {"face": "(1 0 0)", "termination": "MgN, with TaN at 1.34 Å beneath it as cut"}, "method": {"name": "r²SCAN on a slab, with HSE06 for the band edges that are marked so", "program": "dft", "known_error": "In our tests on ten faces, ionisation energies were on average 0.4 eV off in HSE06 and 0.8 in r²SCAN, and up to 1.1 and 1.7 too low (MgO), and seven faces' affinities 0.3 and 0.4 eV off on average, and up to 0.9 and 1.2; the surface energy is untested."}, "notes": ["The band edges are the crystal's own, and leave out the face's states in the gap.", "The cut breaks 22.9 Mg–N (2.14 to 2.23 Å) bonds per nm², for the two new faces together.", "The slab is bare and stoichiometric. A learned potential (PET-OMat) chose its cut and starting positions, from which r²SCAN relaxed it, with its middle held. A reconstruction may have been missed.", "The values leave out spin–orbit coupling.", "The remaining notes are on the crystal's structure and ground state.", "The gap in r²SCAN is typically 20 to 30% too narrow, by our tests."], "values": {"surface_energy_J_per_m2": 1.88, "ionisation_energy_eV": 4.0, "electron_affinity_eV": 2.0, "ionisation_energy_hse06_eV": 4.39, "electron_affinity_hse06_eV": 1.73, "gap_at_face_eV": 1.78, "empty_surface_states_below_conduction_bottom_eV": 0.21, "tensile_surface_stress_averaged_over_directions_N_per_m": -3.3, "outer_atoms_move_out_from_slab_middle_A": {"N": -0.11, "Mg": -0.3}}, "structure": {"cell": {"a": 9.463, "b": 6.16, "c": 5.681, "beta": 117.45}, "sites": [["Mg", "8f", 0.1642, 0.08, 0.0759], ["Ta", "4e", 0, 0.4109, 0.25], ["N", "4e", 0, 0.0994, 0.25], ["N", "8f", 0.156, 0.431, 0.0748]], "relaxed_in": "r²SCAN", "starting_structure": "a guess, made by putting other elements into another crystal's structure, and relaxing or resizing it with learned potentials", "slab": {"atoms": 60, "thickness_A": 21.0, "surface_cell": {"a": 5.68, "b": 6.16, "gamma": 90.0}}}, "ground_state": {"method": "r²SCAN", "program": "dft", "energy_above_hull_meV_per_atom": 0, "magnetic_order": "none"}, "run_times": {"this_property": ["The learned potential PET-OMat, first guess at the structure, which DFT may not use (12 atoms): 9 s on 4 vCPUs (AMD EPYC).", "The learned potential PET-OMat, screening and relaxations of candidate slabs, 3 runs (at most 128 atoms): from 67 s (1 face) to 3.1 min (14 faces) on 16 vCPUs, summing to 5.7 min.", "r²SCAN relaxation in a fixed cell, 6 runs (9 k-points, cell with vacuum): from 13 s (36 atoms, 6 steps) to 21 s (60 atoms, 4 steps) on 16 vCPUs (AMD EPYC), summing to 93 s.", "r²SCAN single point, 7 runs (cell with vacuum): from 8 s (36 atoms, 9 k-points) to 22 s (60 atoms, 16 k-points) on 16 vCPUs (AMD EPYC), summing to 1.8 min.", "r²SCAN single point, 5 runs: from 8 s (12 atoms, 96 k-points) to 15 s (36 atoms, 4 k-points, cell with vacuum) on 4 vCPUs (AMD EPYC), summing to 54 s.", "r²SCAN single point with band energies, 3 runs (60 atoms, 16 k-points, cell with vacuum): from 38 s (bands at 22 k-points) to 47 s (bands at 38 k-points) on 16 vCPUs (AMD EPYC), summing to 2.1 min.", "r²SCAN single point with band energies, 2 runs (12 atoms, bands at 1 k-point): 6 s (60 k-points) and 6 s (48 k-points) on 4 vCPUs (AMD EPYC).", "HSE06 single point with band energies (12 atoms, 60 k-points, bands at 5 k-points): 16 s on 16 vCPUs (AMD EPYC).", "HSE06 single point, 3 runs (36 atoms, cell with vacuum): from 25 s (4 k-points) to 36 s (9 k-points) on 16 vCPUs (AMD EPYC), summing to 91 s.", "Together these used 3.5 vCPU-hours.", "These runs were for 3 cuts of its faces together."]}}